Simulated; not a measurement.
{"formula": "La2Fe2Co15", "space_group": "R-3m", "property": "relaxed structure and formation energy", "method": {"name": "r²SCAN", "program": "dft", "known_error": "On magnetic metals in our tests, it missed measured formation enthalpies by 0.08 eV per atom and volumes by 2% on average. Its competing phases and elements may have used any of our builds. Put on one zero, their energies agreed within 0.13 meV per atom in nine of ten, but about one magnetic run in fifty ended in another state."}, "notes": ["A learned potential took the relaxation's first steps, and DFT finished it. No distortion of lower symmetry was looked for, except any that an order of spins or orbitals brings, so the crystal may be unstable against one.", "The hull is built from a list of measured and predicted phases of these elements, in the same method. Most of those were relaxed by a learned potential and then loosely by DFT, which in a few left the potential's cell as it was.", "In our tests the cohesive energies of 22 transition metals missed by 0.4 eV per atom on average, and a compound carries its elements' errors in proportion.", "The states at the Fermi level are averaged over about 0.1 eV.", "A label such as Co1 counts that element's sites, in the structure's order.", "Our list of phases has no other structure of this formula, so none was compared.", "r²SCAN puts the magnetic metals Cr, Fe and Co too low in energy beside many of their compounds, so one that has been made can seem unstable, most of all where that element is among its competing phases. In our tests, the formation energies of CoSb, Co₂P, Zr₂Co, HfCo₂, FeGe, FeSi and Cr₃Si lay about 0.1 to 0.2 eV per atom above measured ones, but those of Pt's alloys with Cr or Fe (CrPt₃, FePt, FePt₃ and Fe₃Pt) lay about as far below.", "r²SCAN can give a metal moments that are too large, or that the real one lacks, and can choose the wrong order."], "structure": {"cell": {"a": 8.455, "c": 12.242}, "sites": [["La", "6c", 0, 0, 0.3484], ["Fe", "6c", 0, 0, 0.0973], ["Co", "9d", 0.5, 0, 0.5], ["Co", "18f", 0.2815, 0, 0], ["Co", "18h", 0.1623, 0.8377, 0.1764]], "relaxed_in": "r²SCAN", "before_relaxation": {"source": "a calculated one from the Alexandria database", "space_group": "R-3m", "cell": {"a": 8.437, "c": 12.223}, "sites": [["La", "6c", 0, 0, 0.3467], ["Fe", "6c", 0, 0, 0.0975], ["Co", "9d", 0.5, 0, 0.5], ["Co", "18f", 0.2839, 0, 0], ["Co", "18h", 0.1631, 0.8369, 0.1791]]}}, "values": {"formation_energy_eV_per_atom": -0.009, "energy_above_hull_meV_per_atom": 54, "cohesive_energy_eV_per_atom": 4.65, "band_gap_eV": 0.0, "states_at_fermi_level_per_eV_per_atom": 0.73, "unenhanced_sommerfeld_coefficient_mJ_per_K2_per_mol_of_atoms": 1.73, "density_g_per_cm3": 8.37, "volume_Å3_per_atom": 13.3, "magnetic_order": "ferromagnetic", "kind_of_order_is_decided_in_this_method": true, "net_moment_μB_per_formula_unit": 30.55, "dimensions_of_bonding": 3, "is_polar": false, "nearest_neighbours_Å": {"Co–Co": 2.38, "Fe–Fe": 2.38, "La–Co": 3.05}, "neighbours": {"La": "18 Co at 3.05 to 3.30 Å, 1 Fe at 3.07 Å and 1 La at 3.71 Å", "Fe": "1 Fe at 2.38 Å, 12 Co (3 at 2.57, 3 at 2.58 and 6 at 2.66 Å) and 1 La at 3.07 Å", "Co1": "8 Co (4 at 2.39 and 4 at 2.41 Å), 2 Fe at 2.58 Å and 2 La at 3.30 Å [icosahedron]", "Co2": "8 Co at 2.38 to 2.67 Å, 2 Fe at 2.66 Å and 2 La at 3.07 Å [distorted icosahedron]", "Co3": "8 Co at 2.41 to 2.67 Å, 1 Fe at 2.57 Å and 3 La (1 at 3.05, 1 at 3.18 and 1 at 3.19 Å) [distorted icosahedron]"}, "lowest_mixture_of_other_formulas": [{"formula": "LaCo13", "space_group": "Fm-3c", "share_of_atoms": 0.467, "formation_energy_eV_per_atom": -0.012, "structure_is_from": "the Materials Project"}, {"formula": "LaCo3", "space_group": "R-3m", "share_of_atoms": 0.288, "formation_energy_eV_per_atom": -0.036, "structure_is_from": "Alexandria"}, {"formula": "Fe3Co4", "space_group": "I4/mmm", "share_of_atoms": 0.246, "formation_energy_eV_per_atom": -0.189, "structure_is_from": "Alexandria"}], "energy_above_that_mixture_meV_per_atom": 54}, "notes_on_the_results": {"notes": ["The formation energy is relative to double hcp La, ferromagnetic bcc Fe and ferromagnetic fcc Co (lower in r²SCAN than its usual form).", "The relaxed crystal is itself among the listed phases, one from Alexandria."]}, "run_times": {"relaxation_and_ground_state": ["The learned potential PET-OMat, first guess at the structure, which DFT may not use (19 atoms): 10 s on 4 vCPUs (AMD EPYC).", "r²SCAN single point, 6 runs (19 atoms): from 12 s (175 k-points, light settings) to 4.7 min (400 k-points, spin-polarised) on 4 vCPUs, summing to 7.3 min.", "r²SCAN single point, 4 runs (spin-polarised): from 11 s (19 atoms, 196 k-points, light settings) to 2.2 min (38 atoms, 98 k-points, light settings) on 16 vCPUs, summing to 3.0 min.", "r²SCAN single point, 2 runs (spin-polarised, light settings): 4 s (38 atoms, 98 k-points) and 10 s (19 atoms, 175 k-points) on one H100 GPU.", "r²SCAN relaxation, 2 runs (19 atoms, 175 k-points, spin-polarised): 32 s (5 steps) and 36 s (7 steps) on 16 vCPUs (AMD EPYC).", "r²SCAN relaxation (19 atoms, 175 k-points, spin-polarised, 7 steps): 55 s on 4 vCPUs (AMD EPYC 9R45).", "r²SCAN single point, 3 runs (19 atoms, 175 k-points, spin-polarised, light settings): 53 s to 8.6 min each on 16 vCPUs, summing to 17 min.", "r²SCAN single point, 3 runs (spin-polarised, light settings): from 37 s (19 atoms, 175 k-points) to 2.6 min (38 atoms, 98 k-points) on one H100 GPU, summing to 5.5 min.", "r²SCAN single point, with its SCF unconverged (19 atoms, 175 k-points, spin-polarised, light settings): 14 min on 4 vCPUs (Intel Xeon Platinum 8259CL).", "r²SCAN single point with band energies (19 atoms, 400 k-points, bands at 110 k-points, spin-polarised): 4.5 min on 4 vCPUs (Intel Xeon Platinum 8488C).", "Together these used 7.5 vCPU-hours and 5.7 min of an H100."]}}